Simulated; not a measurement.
{"formula": "La3Au9Sn2", "space_group": "Immm", "property": "orbital make-up of the electronic states", "method": {"name": "r²SCAN, with Löwdin's projections of the states", "program": "our DFT code", "known_error": "In our tests on 61 crystals, our DFT code and VASP agreed within 0.05 eV on a centre and 1 point on a share nine times in ten, but another choice of orbitals often changes a share by 10 to 60% of itself, and typically moves a centre by 0.1 eV, or by 0.3 for an early metal's d and 0.7 for a metal's p."}, "notes": ["Our DFT code projects the states on free atoms' orbitals, made orthogonal by Löwdin's method, and our own script averages over energy, so counts and shares are approximate.", "A shell's centre is the mean energy of the middle 80% of its filled states, over all its element's atoms, and its marks are the means around their 10% and 90% points. Its count includes its share of the bonds, so a formally empty shell has one too.", "Energies are from the Fermi level, and states are counted down to −12 eV, or −17 for La 5d, Sn 5s and Sn 5p. A shell may have gaps between its marks, so its centre is a mean and needn't be a level. Weight in a distant band can pull a mark far out, and the centre too.", "Densities of states are of both spins, and are converged to about 5%, except beside narrow peaks and in dips. Those at the Fermi level are averaged over about 0.1 eV, so beside a steep edge they take in its tail.", "The rest of the states lies in shells that aren't named, such as most elements' outer s, or in no orbital, as between the atoms. Most metals' empty p shells aren't projected on, so their neighbours' counts and shares take in part of that weight.", "The d shell of La is wide enough to take in part of the neighbours' states, so its weight in the filled states and at the Fermi level can be too high.", "The f shell of La is empty in the free atom, so its count is mixed in from other states, and its weight in the filled states and at the Fermi level depends much on the projection.", "These states are calculated without spin–orbit coupling, which would split Au 5d and Sn 5p."], "values": {"filled_shells": {"La 5d": {"electrons_per_atom": 2.1, "centre_eV": -2.84, "lower_mark_eV": -6.4, "upper_mark_eV": -0.3}, "La 4f": {"electrons_per_atom": 0.2, "centre_eV": -2.24, "lower_mark_eV": -5.6, "upper_mark_eV": -0.2}, "Au 5d": {"electrons_per_atom": 9.6, "centre_eV": -4.69, "lower_mark_eV": -6.0, "upper_mark_eV": -3.0}, "Sn 5s": {"electrons_per_atom": 1.6, "centre_eV": -7.5, "lower_mark_eV": -9.6, "upper_mark_eV": -1.8}, "Sn 5p": {"electrons_per_atom": 2.9, "centre_eV": -3.48, "lower_mark_eV": -6.7, "upper_mark_eV": -0.4}}, "states_at_the_fermi_level_per_eV_per_atom": 0.46, "mean_states_per_eV_per_atom_in_ranges_from_the_fermi_level": {"−1.5 to 0 eV": 0.41, "−0.3 to 0 eV": 0.49, "0 to 0.3 eV": 0.46, "0 to 1.5 eV": 0.74}, "shares_at_the_fermi_level_percent": {"La 5d": 36, "Sn 5p": 19, "Au 5d": 10, "La 4f": 5, "Sn 5s": 1, "the rest": 28}, "states_at_the_fermi_level_per_eV_per_atom_of_its_element": {"La 5d": 0.77, "La 4f": 0.11, "Au 5d": 0.073, "Sn 5s": 0.037, "Sn 5p": 0.61}}, "structure": {"cell": {"a": 4.563, "b": 10.177, "c": 13.619}, "sites": [["La", "2a", 0, 0, 0], ["La", "4i", 0, 0, 0.2945], ["Au", "2d", 0.5, 0, 0.5], ["Au", "8l", 0, 0.2878, 0.1389], ["Au", "8l", 0, 0.3672, 0.3415], ["Sn", "4h", 0, 0.1955, 0.5]], "relaxed_in": "r²SCAN", "starting_structure": "a calculated one from the Alexandria database"}, "ground_state": {"method": "r²SCAN", "program": "our DFT code", "energy_above_hull_meV_per_atom": 60, "magnetic_order": "none"}, "notes_on_the_results": {"notes": ["Within 1.5 eV of the Fermi level the density of states, per eV and atom and averaged over about 0.1 eV, is highest (3.15) at the upper end of that range. Within 1.5 eV of the Fermi level it is lowest (0.32) at −1.45 eV."]}, "run_times": {"this_property": ["Our DFT code, r²SCAN single point with density of states (14 atoms, 9×9×9 k-mesh, 16×16×16 k-mesh for the density of states): 2.9 min on 16 vCPUs (Intel Xeon)."]}}